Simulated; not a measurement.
{"material": "amorphous SiO₂/largely crystalline HfO₂ with an oxide layer of 75% Sc and 25% Ga", "family": "dipole layers between amorphous silica and largely crystalline hafnia", "design": {"dopant": "Ga", "codopant": "Sc", "share": 75}, "added_cations_1e14_per_cm2": {"Ga": 1.81, "Sc": 5.44}, "method": "Learned potentials made this structure. NEP89 quenched the two films, and PET-MAD relaxed them, and then, with every mass set to 25 u, melted the middle of the stack at 5000 K, held it at 3200 K for 4.5 ps, cooled it to 1400 K in 9 ps and then to 100 K, and relaxed it. r²SCAN at 500 eV (PAW, Γ point, dipole correction) then relaxed it for up to 12 steps, towards 0.12 eV/Å. Atoms tagged 0 stayed where the potentials put them, and those tagged 2 moved as one body. The undoped stacks' and crystalline oxides' values were calculated beforehand in the DFT code, with the same PAW files. A threshold shift is the vacuum step of a blank, which is the same stack with a layer of HfO₂, less this stack's.", "check_against_measurements": "This method missed its check: for six elements, differences between mean shifts were 0.32 V off, where 0.25 was allowed and predicting no change gives 0.44. That supports a large change's direction, and not its size. The other quantities are unchecked. No measured shift was compared for Ga. Measured with Sc alone, in other stacks: −0.05 V for a whole film of its oxide, with fixed charge taken out (Adachi et al., ECS Transactions 11(4), 157, 2007).", "limits": "There is no silicon channel, gate metal or fixed charge, and the layer was put at the interface by hand. The potentials have no explicit long-range electrostatics. PET-MAD's energies favour large dipoles more than r²SCAN's do, so it probably exaggerates differences between layers. The slab's free faces can set its gap. The melt's height is fixed by an assumed volume for each oxide, which the added thickness mostly repeats.", "note": "This is one small glass. Its step scatters from glass to glass by 0.6 to 1.2 V, depending on the layer, so only the mean of many is a prediction. A state's shares are as the DFT code divides it among the atoms, and another division would give other shares.", "zero_of_the_shifts": "The blank only adds HfO₂ to HfO₂, which should shift nothing, yet its vacuum step lies 0.26 ± 0.05 V from that of the stack with no layer, for an unknown cause. So the zero of these shifts is unsure by about that much, and those from the blank were mostly more negative than the measured ones. This layer's mean shift is negative from the blank and positive from the stack with no layer, so the calculation doesn't show which way it moves a threshold.", "threshold_shift_of_all_cells_V": {"mean": -0.206, "standard_error": 0.065, "cells": 125, "mean_from_the_stack_with_no_layer": 0.062}, "r2SCAN": {"vacuum_step_hafnia_less_silica_eV": -1.535, "slab_gap_eV": 3.993, "highest_filled_state_shares": {"Si": 0.0, "O": 0.94, "Hf": 0.05, "Ga": 0.0, "Sc": 0.01}, "lowest_empty_state_shares": {"Si": 0.01, "O": 0.42, "Hf": 0.55, "Ga": 0.02, "Sc": 0.0}, "threshold_shift_V": -0.317, "largest_force_left_eV_per_angstrom": 0.092, "dopants": {"Ga": {"effective_coordination_number": 3.98, "oxygen_bond_angstrom": 1.856, "share_of_its_oxygens_on_Si": 0.5, "share_of_its_oxygens_on_Hf": 0.5}, "Sc": {"effective_coordination_number": 4.34, "oxygen_bond_angstrom": 2.039, "share_of_its_oxygens_on_Si": 0.62, "share_of_its_oxygens_on_Hf": 0.5}}, "Si_O_Si_bridges": 38, "oxygens_on_one_Si": 20, "O_O_bonds": 0}, "structure_from_the_learned_potentials": {"cell_angstrom": [10.5, 10.5, 29.0], "elements": "Si Si Si O O O O O Si O O O O O O O O O Si O Si O O O Si O O O O O Si O Si O O Si Si O Si Si Si O O O Si O O O Si O O Si O Si Si O O O O O O O O Si O O O Si Si O Si Si Hf O O Hf Hf O Hf O O O O O O Hf O Hf O Hf Hf O O Hf Hf O O O O Hf O O Hf O O O O Hf Hf Hf O Hf O O O O O Hf O O O O O Hf O Hf Hf O Hf O O O Hf O Hf O O O O O Hf O O O O O Ga Sc O O O O O O Sc O Sc O Sc Ga O O Sc Sc", "tags": "10100011001001011011010010101011010110001111011001101101000110010101100012212221222112122222121212221112112111221111212111212122111122222121112111111111111111111111", "positions_angstrom": [[5.624, 7.818, 11.612], [5.356, 6.507, 6.06], [5.538, 1.599, 9.397], [4.18, 5.397, 5.899], [1.628, 4.806, 5.828], [1.114, 8.47, 7.994], [4.755, 2.459, 10.523], [4.94, 8.911, 17.582], [8.049, 5.33, 6.272], [6.78, 2.412, 8.725], [0.019, 7.897, 15.838], [6.089, 2.103, 6.208], [2.906, 4.525, 8.123], [9.073, 8.528, 18.845], [0.042, 10.028, 6.195], [4.667, 1.07, 17.972], [4.49, 7.0, 12.382], [6.75, 5.894, 5.467], [3.121, 5.555, 9.346], [5.182, 7.918, 15.239], [1.043, 8.726, 6.402], [5.45, 7.978, 10.005], [2.514, 9.02, 5.843], [9.442, 9.755, 8.528], [0.414, 1.897, 9.664], [4.476, 9.098, 7.746], [1.632, 7.019, 13.864], [7.927, 3.803, 6.78], [9.639, 7.582, 13.338], [8.487, 1.21, 6.977], [9.235, 3.835, 10.886], [3.424, 10.397, 15.694], [0.017, 8.71, 9.152], [1.516, 3.07, 9.811], [3.513, 2.834, 6.186], [4.434, 7.67, 16.687], [6.906, 3.18, 12.875], [0.571, 7.324, 5.742], [4.574, 1.642, 6.559], [4.758, 7.742, 8.58], [4.4, 3.804, 11.335], [8.992, 5.124, 9.942], [6.17, 0.316, 10.099], [7.931, 3.715, 11.766], [0.358, 5.767, 6.18], [0.702, 0.907, 10.875], [0.322, 8.878, 10.738], [5.62, 6.753, 7.643], [9.351, 6.058, 8.706], [1.836, 5.556, 10.345], [0.106, 4.116, 11.764], [4.083, 9.208, 6.165], [2.878, 3.768, 11.969], [1.572, 4.111, 11.053], [9.804, 0.37, 7.399], [9.488, 7.457, 9.436], [4.896, 7.964, 5.441], [0.142, 5.61, 7.801], [4.504, 1.344, 8.164], [7.558, 3.384, 14.336], [8.537, 9.802, 11.924], [0.369, 1.413, 8.104], [4.37, 0.25, 5.742], [0.391, 4.391, 16.132], [9.456, 5.36, 5.445], [1.023, 10.398, 14.413], [3.315, 7.041, 8.746], [0.151, 6.99, 14.461], [4.762, 4.708, 16.367], [8.207, 6.273, 7.592], [3.06, 4.377, 6.5], [7.349, 2.369, 7.189], [10.059, 7.239, 17.796], [9.906, 5.174, 23.503], [6.409, 7.981, 23.558], [7.927, 1.253, 14.835], [1.159, 9.132, 23.127], [9.908, 10.424, 23.504], [8.156, 3.881, 23.132], [3.841, 3.58, 17.047], [1.158, 7.662, 21.737], [1.156, 5.138, 21.545], [2.906, 5.174, 23.498], [9.593, 1.148, 16.091], [9.633, 1.472, 13.491], [2.908, 1.298, 22.028], [8.406, 5.986, 17.625], [8.159, 9.131, 23.132], [6.404, 2.731, 23.559], [6.407, 1.295, 22.034], [1.157, 3.882, 23.127], [8.155, 2.41, 21.745], [7.125, 9.94, 14.897], [2.908, 6.548, 22.029], [7.931, 5.09, 19.348], [4.666, 10.387, 21.546], [6.358, 1.129, 19.923], [2.908, 7.984, 23.554], [4.663, 5.138, 21.547], [4.658, 3.882, 23.129], [7.139, 7.259, 11.943], [2.816, 6.268, 19.859], [1.41, 10.064, 19.437], [8.158, 7.661, 21.743], [5.733, 9.245, 12.435], [7.604, 6.55, 14.942], [8.157, 5.135, 21.548], [1.745, 9.487, 16.133], [8.008, 10.014, 19.531], [2.84, 2.249, 18.174], [4.66, 7.662, 21.74], [9.905, 1.296, 22.031], [3.057, 9.058, 19.721], [6.42, 1.621, 16.133], [1.283, 3.152, 15.526], [6.382, 6.29, 19.927], [8.157, 10.386, 21.549], [6.47, 2.232, 18.14], [6.407, 5.172, 23.506], [1.494, 0.65, 17.592], [10.009, 5.965, 19.706], [8.362, 3.172, 18.812], [1.156, 10.387, 21.545], [9.754, 1.943, 17.987], [9.911, 7.983, 23.555], [4.732, 10.046, 19.461], [4.661, 9.132, 23.129], [1.155, 2.411, 21.738], [1.363, 4.898, 19.426], [7.97, 0.774, 17.988], [2.837, 1.104, 19.877], [0.908, 3.042, 18.621], [6.409, 6.545, 22.032], [4.658, 2.412, 21.739], [9.907, 6.547, 22.03], [6.408, 10.422, 23.508], [2.909, 10.424, 23.497], [6.365, 9.018, 19.763], [2.906, 2.734, 23.553], [1.052, 8.66, 18.025], [4.622, 5.304, 19.47], [3.143, 3.804, 19.506], [9.908, 2.733, 23.556], [4.234, 5.231, 14.974], [4.392, 5.025, 10.241], [6.283, 4.236, 16.638], [0.426, 1.63, 14.836], [7.972, 4.913, 15.77], [10.294, 5.439, 14.991], [9.436, 2.56, 9.932], [0.937, 5.4, 17.369], [9.523, 3.67, 16.608], [6.029, 3.903, 19.234], [5.483, 3.889, 12.54], [5.286, 10.382, 16.095], [6.82, 1.526, 12.896], [10.469, 10.449, 12.364], [4.654, 6.152, 17.407], [3.567, 6.857, 14.111], [6.834, 0.053, 11.744], [9.996, 0.758, 19.742], [2.895, 7.742, 16.174], [9.016, 7.886, 11.532], [6.953, 8.071, 14.096]]}, "structure_after_r2SCAN": {"cell_angstrom": [10.5, 10.5, 29.0], "elements": "Si Si Si O O O O O Si O O O O O O O O O Si O Si O O O Si O O O O O Si O Si O O Si Si O Si Si Si O O O Si O O O Si O O Si O Si Si O O O O O O O O Si O O O Si Si O Si Si Hf O O Hf Hf O Hf O O O O O O Hf O Hf O Hf Hf O O Hf Hf O O O O Hf O O Hf O O O O Hf Hf Hf O Hf O O O O O Hf O O O O O Hf O Hf Hf O Hf O O O Hf O Hf O O O O O Hf O O O O O Ga Sc O O O O O O Sc O Sc O Sc Ga O O Sc Sc", "tags": "10100011001001011011010010101011010110001111011001101101000110010101100012212221222112122222121212221112112111221111212111212122111122222121112111111111111111111111", "positions_angstrom": [[5.578, 7.796, 11.575], [5.356, 6.507, 6.06], [5.537, 1.588, 9.385], [4.18, 5.397, 5.899], [1.628, 4.806, 5.828], [1.114, 8.47, 7.994], [4.747, 2.43, 10.519], [4.879, 8.864, 17.412], [8.049, 5.33, 6.272], [6.78, 2.412, 8.725], [-0.018, 7.824, 15.705], [6.089, 2.103, 6.208], [2.906, 4.525, 8.123], [9.027, 8.47, 18.688], [0.042, 10.028, 6.195], [4.611, 1.009, 17.799], [4.399, 6.98, 12.258], [6.75, 5.894, 5.467], [3.116, 5.554, 9.344], [5.132, 7.856, 15.082], [1.043, 8.726, 6.402], [5.479, 7.986, 9.975], [2.514, 9.02, 5.843], [9.442, 9.755, 8.528], [0.419, 1.887, 9.658], [4.476, 9.098, 7.746], [1.564, 6.925, 13.718], [7.927, 3.803, 6.78], [9.565, 7.512, 13.252], [8.487, 1.21, 6.977], [9.228, 3.812, 10.877], [3.362, 10.33, 15.525], [0.017, 8.71, 9.152], [1.489, 3.086, 9.796], [3.513, 2.834, 6.186], [4.389, 7.615, 16.526], [6.88, 3.144, 12.804], [0.571, 7.324, 5.742], [4.574, 1.642, 6.559], [4.758, 7.742, 8.58], [4.378, 3.779, 11.316], [9.025, 5.123, 9.946], [6.158, 0.282, 10.048], [7.879, 3.714, 11.69], [0.358, 5.767, 6.18], [0.742, 0.873, 10.835], [0.305, 8.844, 10.738], [5.62, 6.753, 7.643], [9.351, 6.058, 8.706], [1.823, 5.558, 10.339], [0.089, 4.103, 11.765], [4.083, 9.208, 6.165], [2.856, 3.744, 11.947], [1.551, 4.112, 11.044], [9.804, 0.37, 7.399], [9.47, 7.469, 9.403], [4.896, 7.964, 5.441], [0.142, 5.61, 7.801], [4.504, 1.344, 8.164], [7.56, 3.33, 14.248], [8.493, 9.734, 11.863], [0.369, 1.413, 8.104], [4.37, 0.25, 5.742], [0.349, 4.314, 15.993], [9.456, 5.36, 5.445], [0.966, 10.328, 14.272], [3.315, 7.041, 8.746], [0.096, 6.91, 14.338], [4.725, 4.657, 16.216], [8.207, 6.273, 7.592], [3.06, 4.377, 6.5], [7.349, 2.369, 7.189], [10.015, 7.168, 17.662], [9.849, 5.072, 23.332], [6.352, 7.879, 23.387], [7.901, 1.198, 14.726], [1.103, 9.03, 22.956], [9.851, 10.322, 23.333], [8.1, 3.78, 22.961], [3.798, 3.545, 16.916], [1.101, 7.56, 21.566], [1.099, 5.036, 21.374], [2.85, 5.073, 23.328], [9.582, 1.058, 15.952], [9.589, 1.43, 13.359], [2.851, 1.197, 21.858], [8.377, 5.904, 17.493], [8.103, 9.029, 22.961], [6.348, 2.63, 23.388], [6.35, 1.193, 21.863], [1.1, 3.78, 22.956], [8.098, 2.309, 21.574], [7.099, 9.894, 14.797], [2.852, 6.447, 21.858], [7.875, 5.008, 19.195], [4.609, 10.286, 21.375], [6.3, 1.048, 19.752], [2.852, 7.883, 23.383], [4.606, 5.037, 21.376], [4.601, 3.78, 22.958], [7.074, 7.208, 11.929], [2.766, 6.17, 19.692], [1.356, 9.989, 19.276], [8.102, 7.56, 21.572], [5.688, 9.217, 12.396], [7.57, 6.509, 14.883], [8.1, 5.033, 21.378], [1.691, 9.42, 15.99], [7.947, 9.947, 19.355], [2.795, 2.172, 18.007], [4.603, 7.561, 21.57], [9.849, 1.194, 21.861], [3.001, 8.984, 19.556], [6.35, 1.587, 15.969], [1.25, 3.079, 15.394], [6.319, 6.2, 19.759], [8.1, 10.284, 21.378], [6.417, 2.169, 17.976], [6.35, 5.07, 23.335], [1.451, 0.571, 17.434], [9.967, 5.905, 19.564], [8.311, 3.098, 18.658], [1.099, 10.286, 21.374], [9.705, 1.871, 17.835], [9.854, 7.882, 23.384], [4.677, 9.97, 19.287], [4.604, 9.03, 22.959], [1.099, 2.309, 21.567], [1.314, 4.803, 19.272], [7.913, 0.707, 17.805], [2.787, 1.023, 19.708], [0.856, 2.958, 18.471], [6.352, 6.444, 21.862], [4.601, 2.311, 21.568], [9.85, 6.445, 21.86], [6.351, 10.32, 23.337], [2.852, 10.323, 23.326], [6.311, 8.946, 19.584], [2.849, 2.633, 23.382], [1.006, 8.576, 17.877], [4.567, 5.208, 19.298], [3.085, 3.708, 19.354], [9.851, 2.632, 23.385], [4.195, 5.164, 14.82], [4.381, 4.999, 10.226], [6.24, 4.182, 16.504], [0.387, 1.572, 14.689], [7.945, 4.853, 15.653], [10.232, 5.362, 14.863], [9.434, 2.525, 9.946], [0.892, 5.318, 17.222], [9.488, 3.581, 16.469], [5.982, 3.822, 19.084], [5.457, 3.862, 12.522], [5.226, 10.346, 15.924], [6.794, 1.491, 12.808], [10.453, 10.376, 12.279], [4.616, 6.1, 17.246], [3.5, 6.792, 13.983], [6.808, 0.001, 11.688], [9.937, 0.682, 19.591], [2.847, 7.675, 16.018], [8.945, 7.823, 11.462], [6.942, 8.023, 14.02]]}, "run_times": ["melt and quench of 2 cells with the learned potential PET-MAD, 64 runs (164 atoms): 4,152 to 5,146 s each on 4 vCPUs (AMD EPYC).", "r²SCAN relaxation, 127 runs (164 atoms): 97 to 1,127 s each on 16 vCPUs (AMD EPYC, Intel Xeon).", "HSE06 single point, 4 runs (164 atoms): 407 to 981 s each on 16 vCPUs (AMD EPYC, Intel Xeon)."]}